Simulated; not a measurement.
{"material": "CuAl", "structure_type": "space group C2/m", "space_group": "C2/m (12)", "method": "Plane-wave PAW DFT, on a perfect, fully ordered crystal. r²SCAN, PBEsol and RPBE each relaxed it at 0 K within its space group, and searched its primitive cell for a lower electronic or magnetic state. Each keeps its own lattice. The main method is r²SCAN, whose lattice and moments any further method takes, with no such search. Spin–orbit coupling is left out unless it's named. Each film or square line is a flawless single crystal at 295 K, with the bulk's bands, and with walls that are assumed to scatter every electron diffusely. Grain boundaries, liners, surface states and confinement are left out, so the narrowest widths only show that model's limit. It's solved in the relaxation-time approximation, in which each state takes the transport time of the nearest patch of the Fermi surface in the bulk's full Boltzmann solution for scattering by phonons. A mean is over 192 evenly spread orientations, as for long grains in series.", "lab_check": "This model passed its lab check on elemental metals' films. With diffuse faces the main method differed from 16 measured rises in resistivity of thin single-crystal films, of 6 elemental metals and nearly all from one laboratory, by 39% on average (12 too low), where our limit for passing is 50%, and gave about half of the one magnet's. It differed from 12 less certain values by a factor of 1.5 on average. An earlier study of this model missed a stricter limit on more films. Lines are unchecked. No compound has a firm check.", "conventional_cell_by_method": {"r²SCAN": {"a_A": 11.975, "b_A": 4.0657, "c_A": 6.8544, "beta_deg": 124.89}, "PBEsol": {"a_A": 11.955, "b_A": 4.0591, "c_A": 6.8333, "beta_deg": 124.85}, "RPBE": {"a_A": 12.2163, "b_A": 4.14, "c_A": 6.9902, "beta_deg": 124.96}}, "primitive_cell_in_r²SCAN": {"vectors_A": [[5.9875, -2.0328, 0.0], [5.9875, 2.0328, 0.0], [-3.9204, 0.0, 5.6226]], "fractional_sites": [["Al", 0.5, 0.5, 0.5], ["Al", 0.1558, 0.1558, 0.4616], ["Al", 0.8442, 0.8442, 0.5384], ["Al", 0.3775, 0.3775, 0.9955], ["Al", 0.6225, 0.6225, 0.0045], ["Cu", 0.0, 0.0, 0.0], ["Cu", 0.2579, 0.2579, 0.2402], ["Cu", 0.7421, 0.7421, 0.7598], ["Cu", 0.1088, 0.1088, 0.772], ["Cu", 0.8912, 0.8912, 0.228]]}, "largest_difference_from_a_fuller_solution_on_the_Cartesian_axes_at_5_to_20_nm_percent": {"r²SCAN": 1.7, "PBEsol": 1.8, "RPBE": 1.9}, "widths_nm": [2, 3, 4, 5, 7, 10, 15, 20, 30, 50], "mean_resistivity_uohm_cm": {"r²SCAN": {"bulk": 4.83, "film": [29.2, 22.1, 18.3, 15.9, 13.1, 10.8, 8.92, 7.92, 6.88, 6.02], "line": [67.5, 46.9, 36.5, 30.3, 23.1, 17.6, 13.3, 11.1, 8.95, 7.21]}, "PBEsol": {"bulk": 4.76, "film": [28.8, 21.8, 18.1, 15.7, 12.9, 10.7, 8.79, 7.81, 6.78, 5.94], "line": [66.4, 46.2, 36.0, 29.8, 22.7, 17.3, 13.1, 11.0, 8.82, 7.11]}, "RPBE": {"bulk": 5.54, "film": [30.7, 23.3, 19.4, 17.0, 14.0, 11.6, 9.69, 8.67, 7.61, 6.74], "line": [68.7, 47.9, 37.5, 31.2, 23.9, 18.4, 14.1, 11.9, 9.67, 7.93]}}, "least_and_most_of_the_orientations_tried_in_r²SCAN_uohm_cm": {"film": {"5 nm": [10.4, 23.7], "10 nm": [7.94, 15.1], "20 nm": [6.39, 10.5]}, "line": {"5 nm": [21.6, 41.3], "10 nm": [13.4, 23.2], "20 nm": [9.0, 14.1]}}, "by_top_face_in_r²SCAN_uohm_cm": {"(001), with the current along [010]": {"film": {"5 nm": 12.6, "10 nm": 8.65, "20 nm": 6.42}, "line": {"5 nm": 25.4, "10 nm": 14.6, "20 nm": 9.16}}, "(001), with the current at right angles to [010]": {"film": {"5 nm": 18.9, "10 nm": 12.9, "20 nm": 9.46}, "line": {"5 nm": 39.3, "10 nm": 22.3, "20 nm": 13.7}}, "(100), with the current along [010]": {"film": {"5 nm": 15.1, "10 nm": 9.79, "20 nm": 6.88}, "line": {"5 nm": 25.6, "10 nm": 14.8, "20 nm": 9.26}}, "(100), with the current at right angles to [010]": {"film": {"5 nm": 16.4, "10 nm": 10.6, "20 nm": 7.44}, "line": {"5 nm": 24.3, "10 nm": 14.4, "20 nm": 9.4}}, "(010), with the current along [001]": {"film": {"5 nm": 10.8, "10 nm": 8.18, "20 nm": 6.52}, "line": {"5 nm": 24.2, "10 nm": 14.4, "20 nm": 9.39}}, "(010), with the current at right angles to [001]": {"film": {"5 nm": 15.4, "10 nm": 11.8, "20 nm": 9.34}, "line": {"5 nm": 23.9, "10 nm": 16.7, "20 nm": 12.2}}, "(110), with the current along [1-10]": {"film": {"5 nm": 19.1, "10 nm": 12.9, "20 nm": 9.38}, "line": {"5 nm": 34.7, "10 nm": 20.6, "20 nm": 13.1}}, "(110), with the current at right angles to [1-10]": {"film": {"5 nm": 14.1, "10 nm": 9.78, "20 nm": 7.32}, "line": {"5 nm": 22.1, "10 nm": 13.8, "20 nm": 9.4}}, "(101), with the current along [010]": {"film": {"5 nm": 12.2, "10 nm": 8.62, "20 nm": 6.46}, "line": {"5 nm": 25.5, "10 nm": 14.7, "20 nm": 9.21}}, "(101), with the current at right angles to [010]": {"film": {"5 nm": 15.7, "10 nm": 10.9, "20 nm": 8.16}, "line": {"5 nm": 30.7, "10 nm": 17.9, "20 nm": 11.4}}, "(011), with the current along [01-1]": {"film": {"5 nm": 16.8, "10 nm": 10.9, "20 nm": 7.59}, "line": {"5 nm": 29.0, "10 nm": 16.6, "20 nm": 10.3}}, "(011), with the current at right angles to [01-1]": {"film": {"5 nm": 23.7, "10 nm": 15.1, "20 nm": 10.5}, "line": {"5 nm": 37.0, "10 nm": 21.7, "20 nm": 13.8}}, "(111), with the current along [1-10]": {"film": {"5 nm": 20.2, "10 nm": 13.2, "20 nm": 9.42}, "line": {"5 nm": 34.7, "10 nm": 20.6, "20 nm": 13.1}}, "(111), with the current at right angles to [1-10]": {"film": {"5 nm": 15.9, "10 nm": 10.3, "20 nm": 7.31}, "line": {"5 nm": 26.5, "10 nm": 15.4, "20 nm": 9.72}}}, "mean_resistivity_of_a_10_nm_line": {"range_across_methods_as_percent_of_their_mean": 6.0, "over_copper's_in_the_same_functional": {"r²SCAN": 2.17, "PBEsol": 2.16, "RPBE": 2.12}}, "mean_resistivity_of_a_5_nm_line": {"range_across_methods_as_percent_of_their_mean": 4.6, "over_copper's_in_the_same_functional": {"r²SCAN": 2.09, "PBEsol": 2.08, "RPBE": 2.02}}, "run_times": ["r²SCAN relaxation of the crystal, with a search for lower electronic states, in the DFT code (10 atoms): 187 s on 32 vCPUs (AMD EPYC).", "PBEsol relaxation of the crystal, with a search for lower electronic states, in the DFT code (10 atoms): 119 s on 32 vCPUs (AMD EPYC).", "RPBE relaxation of the crystal, with a search for lower electronic states, in the DFT code (10 atoms): 127 s on 32 vCPUs (AMD EPYC).", "r²SCAN phonons and phonon-limited resistivity, in the DFT code (10 atoms): 5,768 s on 32 vCPUs (AMD EPYC).", "PBEsol phonons and phonon-limited resistivity, in the DFT code (10 atoms): 2,440 s on 32 vCPUs (AMD EPYC).", "RPBE phonons and phonon-limited resistivity, in the DFT code (10 atoms): 2,496 s on 32 vCPUs (AMD EPYC)."]}